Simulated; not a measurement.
{"formula": "Ir2PtZn6", "space_group": "P6/mmm", "property": "plasma frequency and Fermi velocity", "method": {"name": "r²SCAN", "program": "The DFT code and BoltzTraP2 26.3.1", "known_error": "In our tests on 28 metals, its plasma frequencies missed the measured ones by 13% in the median and were mostly too high, most of all in the magnets Fe and FeSn, at 1.7 and 2.6 times the measured."}, "notes": ["BoltzTraP2 interpolated the bands from 2380 irreducible k-points. The sums over the Fermi surface are at 300 K, without spin–orbit coupling. The plasma frequency is Drude's, unscreened. All electrons are taken to have one mean free path λ, which isn't calculated. Correlations that make electrons heavier are left out."], "structure": {"cell": {"a": 7.184, "c": 2.755}, "sites": [["Ir", "2c", "1/3", "2/3", 0], ["Pt", "1a", 0, 0, 0], ["Zn", "6k", 0.3355, 0, 0.5]], "relaxed_in": "r²SCAN", "starting_structure": "a calculated one from the Alexandria database"}, "values": {"plasma_frequency_eV": 5.62, "rms_fermi_velocity_1e5_m_per_s": 7.66, "resistivity_times_mean_free_path_1e-16_ohm_m2": 12.5, "lowest_plasma_frequency_eV": 5.21, "highest_plasma_frequency_eV": 5.81, "resistivity_times_mean_free_path_along_best_axis_1e-16_ohm_m2": 12.3, "resistivity_times_mean_free_path_along_worst_axis_1e-16_ohm_m2": 12.5}, "ground_state": {"method": "r²SCAN", "program": "dft", "energy_above_hull_meV_per_atom": 83, "magnetic_order": "none"}, "notes_on_the_results": {"notes": ["The plasma frequency is 5.81 eV in the ab plane and 5.21 along c, with a root mean square of 5.62. On their own k-mesh, these sums have 0.28 states per eV and atom at the Fermi level.", "The resistivity times λ is 12.5 × 10⁻¹⁶ Ω m² in the ab plane and 12.3 along c, with a harmonic mean of 12.5."]}, "run_times": {"this_property": ["r²SCAN single point with band energies, 2 runs (9 atoms, 504 k-points): 27 s (bands at 72 k-points) and 37 s (bands at 156 k-points) on 4 vCPUs (Intel Xeon).", "r²SCAN single point with band energies, 8 runs (9 atoms, 504 k-points): from 7 s (bands at 320 k-points) to 36 s (bands at 1,190 k-points) on 16 vCPUs, summing to 2.0 min.", "BoltzTraP2, band interpolation and Boltzmann transport, 5 runs (9 atoms, 6 bands): from 11 s (72 irreducible k-points) to 62 s (2,380 irreducible k-points) on 4 vCPUs (AMD EPYC), summing to 1.9 min.", "Together these used 43 vCPU-minutes."]}}